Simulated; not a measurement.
{"film": "amorphous Hf₂Si₂O₅N₂", "guest": "Li", "method": "Plane-wave PAW DFT in our DFT code, at Γ, in fixed periodic cells with one added atom of the guest. Many starts were proposed by a learned potential, and r²SCAN found every structure here, with a cutoff of 330 eV, coarse grids and a held total spin. Energies are single points at those structures, with a free spin and the program's search for lower electronic states, in r²SCAN, r²SCAN+rVV10 and PBEsol at 570 eV, and in HSE06 and DD-PBE0 at 510 eV. (The cutoffs are smooth, and the program's warnings quote their upper ends, 10% higher.) Another method may prefer another site, spin or path than r²SCAN's. DD-PBE0 is PBE0 with 1/ε∞ of exact exchange, here 0.27. A full shell with a wide gap was tested for a magnetic state only in r²SCAN. There is no spin–orbit coupling, and no thermal or zero-point term. A cell's highest filled and lowest empty Kohn–Sham levels are given where they lie at the guest, shifted for its images, which can put them outside the gap.", "cells": "The film is modelled by 6 periodic cells, with no surface, which were chosen from 12 for a low energy, a wide gap and few dangling bonds. First the learned potential PET-MAD-S 1.6 quenched them from the melt at a median rate of about 70 K/ps, with springs to keep hot anions from pairing. r²SCAN, in an earlier build of our DFT code, then aged each by keeping whichever of over 100 local disturbances lowered it, and r²SCAN+rVV10 relaxed it to zero stress. This record uses 2 of them.", "check_against_measurements": "We found no measured energy of solution or charge level to check these against. Ten ions' bonds in silica, two silicate glasses and As₂Se₃ were a mean of 3.7% from those in X-ray absorption, and mostly too long, which missed our mark of 3%. The measured ions have compensating charges nearby, which these lack, and six are in a glass of another composition.", "known_errors": "Cells scatter by a median 0.14 eV, and in 10 trials another seed's first search moved the stablest energy by a mean of 0.15 eV (each about 6% of a typical one), and at worst by 0.65 eV. In cells four times as large, 9 energies at charge +1 moved by a mean of 0.02 eV (about 1%), 16 at +2 by 0.10 eV (2%), and 10 at higher charges by 0.25 eV (5%), and at worst by 0.53 eV. About a tenth of charged sites have a potential that is centred away from the guest, and can be further off. VASP's r²SCAN, at the same structures, differed from 21 energies of solution by a mean of 0.04 eV (1.5%). A search twice as hard found a site over 0.1 eV lower for 16 of 81 charges, and ended that much higher for 3. Real films have rarer and deeper sites, and other defects, than a few small cells do, and their density may differ.", "film_alone": {"atoms_in_a_cell": {"Hf": 20, "N": 20, "O": 50, "Si": 20}, "density_g_per_cm3": 6.31, "r²SCAN_permittivity_at_Γ_as_a_median_of_three_cells": {"static": 11.9, "optical": 3.76}, "gap_at_Γ_eV": {"r²SCAN": 3.48, "r²SCAN+rVV10": 3.44, "PBEsol": 3.03, "HSE06": 4.38, "DD-PBE0": 5.3}}, "definitions": "An energy of solution is that of moving one atom from its own crystal (bcc Li, relaxed in each semilocal method on a dense mesh), or from the vacuum, to the lowest site found in a cell. Any electrons go to or from the middle of that method's gap. A real contact sets another Fermi level, and each eV higher adds the charge × 1 eV, so a negative energy needn't mean that the metal dissolves. A charge is the whole cell's, and needn't be the guest's oxidation state. Its images are corrected by Kumagai and Oba's scheme. Charges from 0 to +1 were tried. A learned potential relaxed over 100 starts in a cell, in its voids and its bonds, and at each charge r²SCAN relaxed the lowest few and some others. The guest replaces no atom, so a slow reaction with the film could end lower. A charge has values only if r²SCAN leaves no loose electron, hole or spin in the film in at least half of the cells, though the film's own bonds may take up or give a pair of electrons. A level under 0 or over the gap lies in a band. Two of the film's atoms count as bonded up to 0.33 Å over their covalent radii's sum, unless both are Si, Ge, B or P and they share two or more N, O or C neighbours. A bond is listed as broken or made only if their distance also changes by over 0.5 Å, and a metal's contacts with metals, Si or Ge aren't listed.", "stablest_charge_at_mid-gap": {"r²SCAN": "+1", "r²SCAN+rVV10": "+1", "PBEsol": "+1", "HSE06": "+1", "DD-PBE0": "+1"}, "its_mean_energy_of_solution_eV": {"from_its_crystal": {"r²SCAN": -2.17, "r²SCAN+rVV10": -2.27, "PBEsol": -2.13}, "from_the_free_atom": {"r²SCAN": -3.74, "r²SCAN+rVV10": -3.89, "PBEsol": -3.81, "HSE06": -3.75, "DD-PBE0": -3.78}}, "references'_moments_μB": {"the_free_atom": 1.0}, "methods_agree_on": {"the_sign_from_its_crystal": true, "the_sign_from_the_free_atom": true}, "by_charge": {"+1": {"mean_from_its_crystal_eV": {"r²SCAN": -2.17, "r²SCAN+rVV10": -2.27, "PBEsol": -2.13}, "mean_from_the_free_atom_eV": {"r²SCAN": -3.74, "r²SCAN+rVV10": -3.89, "PBEsol": -3.81, "HSE06": -3.75, "DD-PBE0": -3.78}, "r²SCAN_lowest_sites": {"cell 1": {"from_its_crystal_eV": -1.96, "charge_correction_in_that_eV": 0.14, "film's_bonds_changed": "none", "neighbours_Å": "O 2.09, N 2.14, O 2.23, O 2.26, O 2.52", "guest's_Bader_charge_e": 0.92, "cell's_moment_μB": 0, "atoms_within_3.6_Å_of_the_guest_xyz": "O -0.52 -1.57 -1.27; N 1.93 -0.15 -0.90; O -0.30 1.59 -1.54; O 0.38 0.14 2.22; O -2.43 0.55 -0.36; O -1.55 -1.79 1.35; Si -1.89 1.45 -1.62; Hf 1.64 1.36 -2.24; Si 1.68 1.12 2.41; Hf -0.11 -3.17 -0.18; Si 3.21 0.48 0.00; N 2.96 0.31 1.66; Hf 1.95 -1.74 -2.23; O 1.61 2.56 1.65; Hf -1.01 -1.05 3.15; O 1.85 -3.01 -0.54"}, "cell 2": {"from_its_crystal_eV": -2.37, "charge_correction_in_that_eV": 0.12, "film's_bonds_changed": {"broken": {"Hf–O": 2, "Si–O": 1}, "made": {"Hf–O": 4, "Hf–N": 1, "Si–O": 1}}, "neighbours_Å": "O 1.82, O 1.84, O 1.85, O 1.91", "guest's_Bader_charge_e": 0.88, "cell's_moment_μB": 0, "atoms_within_3.6_Å_of_the_guest_xyz": "O -1.79 -0.33 -0.02; O -0.20 1.30 1.29; O 0.56 0.95 -1.49; O 1.38 -1.31 0.01; Hf 2.22 -0.45 -1.68; Si 1.25 -2.18 1.37; Hf -2.33 1.58 0.58; N 0.53 -1.32 2.69; O -1.10 2.82 -0.46; Hf -0.33 0.58 3.01; Hf -2.32 -2.10 -0.56; Hf 1.58 2.69 -0.86; Hf -1.03 1.93 -2.53; O -0.67 -3.08 -1.42; O -2.43 0.44 2.44; O 1.05 -1.17 -3.17; O -2.85 1.34 -1.67"}}}}, "charges_with_no_value": {"0": "In r²SCAN an electron lies in the film, away from the guest, in most or all of the cells."}, "run_times": ["the guest's starting places, by geometry alone, 2 runs: 8 to 10 s each on 4 vCPUs (AMD EPYC 9755).", "relaxations with a learned potential, and not DFT, 8 runs (111 atoms): 9 to 33 s each on one shared H100.", "relaxations at each charge, in r²SCAN at the searches' cutoff, in our DFT code, 2 runs (111 atoms): 36 to 42 s each on one H100.", "single points in r²SCAN, then r²SCAN+rVV10, then PBEsol, with the search for lower states, in our DFT code, 4 runs (110 to 111 atoms): 100 to 221 s each on 8 vCPUs (AMD EPYC, AMD EPYC 9755).", "single points in HSE06, then DD-PBE0, with the search for lower states, in our DFT code, 2 runs (110 atoms): 17 to 23 s each on one H200.", "single points in HSE06, then DD-PBE0, with the search for lower states, in our DFT code (111 atoms): 19 s on one H100.", "relaxations of the film with the guest taken out, in r²SCAN at the searches' cutoff, in our DFT code, 2 runs (110 atoms): 109 to 224 s each on 4 vCPUs (AMD EPYC 9755).", "relaxations at each charge, in r²SCAN at the searches' cutoff, in our DFT code: 2 s on 4 vCPUs (AMD EPYC 9755).", "single points in HSE06, then DD-PBE0, with the search for lower states, in our DFT code (111 atoms): 295 s on 16 vCPUs (Intel Xeon 6975P-C).", "the free atom in r²SCAN, in our DFT code (1 atoms): 29 s on 8 vCPUs (AMD EPYC).", "the free atom in r²SCAN+rVV10, in our DFT code (1 atoms): 35 s on 8 vCPUs (AMD EPYC).", "the free atom in PBEsol, in our DFT code (1 atoms): 17 s on 8 vCPUs (AMD EPYC).", "the free atom in HSE06, in our DFT code (1 atoms): 22 s on 8 vCPUs (AMD EPYC).", "the free atom in DD-PBE0, in our DFT code (1 atoms): 35 s on 8 vCPUs (AMD EPYC).", "the guest's own crystal, relaxed in r²SCAN, in our DFT code (1 atoms): 8 s on 8 vCPUs (AMD EPYC).", "the guest's own crystal, relaxed in r²SCAN+rVV10, in our DFT code (1 atoms): 10 s on 8 vCPUs (AMD EPYC).", "the guest's own crystal, relaxed in PBEsol, in our DFT code (1 atoms): 7 s on 8 vCPUs (AMD EPYC)."]}